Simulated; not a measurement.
{"formula": "Ca8Pd3Au2", "space_group": "Cmmm", "property": "electric field gradients and quadrupole couplings", "method": {"name": "r²SCAN", "program": "our DFT code", "known_error": "These runs use's own PAW data, which differ from the ground state's."}, "notes": ["The gradients are for atoms at rest. Vzz is the tensor's principal value of largest size. A coupling is the size of eQVzz/h, for the isotope's tabulated quadrupole moment Q (Stone, IAEA, INDC(NDS)-0833, 2021). A site's number counts its element's sites in the structure's order.", "Spin–orbit coupling is left out, which can move the gradients at and beside Au. In our tests it moved some heavy elements' by next to nothing, and Bi's in Bi₂Se₃ by over half."], "caution": "Some of these results are doubtful; see the notes after them.", "structure": {"cell": {"a": 10.007, "b": 14.228, "c": 5.018}, "sites": [["Ca", "4i", 0, 0.1218, 0], ["Ca", "4i", 0, 0.3785, 0], ["Ca", "8q", 0.2487, 0.3787, 0.5], ["Pd", "2c", 0.5, 0, 0.5], ["Pd", "4g", 0.2529, 0, 0], ["Au", "4j", 0, 0.2501, 0.5]], "relaxed_in": "r²SCAN", "starting_structure": "a calculated one from the Alexandria database"}, "values": {"sites": {"Ca1": {"Vzz_1e21_V_per_m2": 0.35, "asymmetry": 0.16, "isotope": "43Ca", "quadrupole_coupling_size_MHz": 0.343, "highest_NQR_line_MHz": 0.073}, "Ca2": {"Vzz_1e21_V_per_m2": -1.76, "asymmetry": 0.91, "isotope": "43Ca", "quadrupole_coupling_size_MHz": 1.74, "highest_NQR_line_MHz": 0.339}, "Ca3": {"Vzz_1e21_V_per_m2": -1.66, "asymmetry": 0.07, "isotope": "43Ca", "quadrupole_coupling_size_MHz": 1.63, "highest_NQR_line_MHz": 0.35}, "Pd1": {"Vzz_1e21_V_per_m2": -1.28, "asymmetry": 0.61, "isotope": "105Pd", "quadrupole_coupling_size_MHz": 20.4, "highest_NQR_line_MHz": 5.75}, "Pd2": {"Vzz_1e21_V_per_m2": 2.54, "asymmetry": 0.28, "isotope": "105Pd", "quadrupole_coupling_size_MHz": 40.5, "highest_NQR_line_MHz": 12.0}, "Au": {"Vzz_1e21_V_per_m2": -6.79, "asymmetry": 0.03, "Vzz_axis": "along b", "isotope": "197Au", "quadrupole_coupling_size_MHz": 89.8, "highest_NQR_line_MHz": 44.9}}}, "ground_state": {"method": "r²SCAN", "program": "our DFT code", "energy_above_hull_meV_per_atom": 51, "magnetic_order": "none"}, "notes_on_the_results": {"notes": ["By Löwdin's projections in our DFT code, Au's d orbitals hold 9.69 electrons, and dxy + dx²−y² − (dxz + dyz)/2 − dz² is +0.01, with z along the axis of Vzz. These counts move charge from anions to cations, so they compare only between sites with like neighbours, and to about 0.03 electron. A positive imbalance makes Vzz more positive, but uneven p orbitals, which aren't counted, often outweigh it.", "The gradient at Pd1 and Pd2 is what is left of large parts that cancel. In our repeats of gradients over 0.3 × 10²¹ V/m² that passed our other checks, our DFT code's and VASP's sizes differed by over a quarter at 3 of 36 sites of Pd.", "The gradient at Au is less sure than the known error says. Those of linear gold(I) were 11 to 38% too small, and those of square-planar gold(III) up to 1.9 mm/s off, most of all where the measured one is near zero.", "At Ca1, Ca2, Ca3, Pd1 and Pd2, a coarser mesh of k-points may change the gradient by up to a quarter, or by 0.04 × 10²¹ V/m² where it is small.", "Where the asymmetry is near 1, Vzz's sign and axis say little."]}, "run_times": {"this_property": ["Our DFT code, r²SCAN single point with electric field gradients (13 atoms, 540 k-points): 3.9 min on 4 vCPUs (Intel Xeon).", "Our DFT code, r²SCAN single point with electric field gradients on a coarser k-mesh as a check (13 atoms, 250 k-points): 65 s on 4 vCPUs (Intel Xeon).", "Our DFT code, r²SCAN single point (13 atoms, 250 k-points): 17 s on 16 vCPUs (AMD EPYC).", "Together these used 25 vCPU-minutes."]}}